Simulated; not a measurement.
{"formula": "As2SeS2", "space_group": "R-3m", "property": "spin–orbit splittings at the band edges", "method": {"name": "r²SCAN with spin–orbit coupling", "program": "dft", "known_error": "In our tests on 11 semiconductors with no atom heavier than tellurium, r²SCAN's split-off energies were typically 5% under the measured ones (in Carrier and Wei, arXiv:cond-mat/0403409), while its gaps are usually too narrow, and its spin splittings have had only one test against measurement (Sakano et al., arXiv:1205.3005)."}, "notes": ["The bands, and so the gap, were made self-consistent with spin–orbit coupling, with no atom moved.", "The crystal has an inversion, which with time reversal keeps every level twofold, so no band's spins are split.", "Coordinates of k are in the reciprocal axes of the conventional cell."], "caution": "The crystal's structure or ground state is in some doubt; see the notes after the results.", "structure": {"cell": {"a": 3.665, "c": 27.463}, "sites": [["As", "6c", 0, 0, 0.3988], ["Se", "3a", 0, 0, 0], ["S", "6c", 0, 0, 0.2194]], "relaxed_in": "r²SCAN+rVV10", "starting_structure": "a calculated one from the Alexandria database"}, "values": {"r²SCAN_gap_without_the_coupling_eV": 0.9, "r²SCAN_gap_with_the_coupling_eV": 0.84, "valence_top_at": "near k = (0.18, 0, 1.38)", "conduction_bottom_at": "Γ", "valence_spin_splitting_meV": 0, "valence_spin_splitting_coefficient_α_eV_Å": 0, "conduction_split_off_energy_eV": 0.26, "conduction_spin_splitting_meV": 0, "conduction_spin_splitting_coefficient_α_eV_Å": 0}, "measured": ["Measured on As2S2Se (amorphous): optical gap 1.79 eV (298 K, glass; edge at 15% transmission, 0.178 cm thick (absorption about 8 cm-1), optical transmission).", "Measured on As40S40Se20 (amorphous): optical gap 2.1 eV.", "Measured on As2S2Se (amorphous): optical gap 1.79 eV (298 K, photon energy where absorption coefficient is about 8 cm-1, optical transmission)."], "ground_state": {"method": "r²SCAN+rVV10", "program": "dft", "energy_above_hull_meV_per_atom": 119, "magnetic_order": "none"}, "notes_on_the_results": {"notes": ["Without the coupling, the conduction edge at Γ has three levels within 285 meV. With it, the second pair of levels there lies 307 meV higher than the first, and the third 430 meV higher. That fits one threefold level which the crystal field has split, with a split-off energy of 257 meV, though the levels' orbitals weren't examined.", "Without the coupling, the valence edge isn't a threefold level that lies clear of the other bands, so it gets no split-off energy.", "The remaining notes are on the crystal's structure and ground state.", "The crystal lies 119 meV per atom above another structure of this formula, one from our own calculations in space group P2_1/c.", "At its size, the gap in r²SCAN+rVV10 is typically 20 to 40% too narrow, by our tests, and can be under half the real one."]}, "run_times": {"this_property": ["r²SCAN single point, 2 runs (5 atoms): 5 s (100 k-points) and 8 s (432 k-points) on 4 vCPUs (AMD EPYC).", "r²SCAN single point with band energies, 4 runs (5 atoms, 338 k-points): from 6 s (bands at 24 k-points) to 12 s (bands at 127 k-points) on 4 vCPUs (AMD EPYC), summing to 34 s.", "r²SCAN+SOC single point with band energies (5 atoms, 169 k-points, with a search for the band edges over many further k-points): 11 s on 16 vCPUs (AMD EPYC).", "Together these used 6.1 vCPU-minutes."]}}